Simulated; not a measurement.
{"formula": "Ca2Al2O5", "space_group": "Fmmm", "property": "point defect", "of": {"defect": "Si on Al's site", "site": ["Al", "8g", 0.3232, 0, 0]}, "method": {"name": "HSE06 supercell at one k-point, with the atoms held where r²SCAN left them after a search in PBEsol, and corrected for its size", "program": "VASP 6.6.1, with our DFT code for the band gap and the permittivities, and pydefect 0.10.1 for the correction"}, "notes": ["Only the nearest neighbours are listed, so longer bonds may be left out.", "The remaining notes are on the crystal's structure and ground state.", "The crystal lies 28 meV per atom above another structure of this formula, a measured one (COD 9002389) in space group Ima2.", "The gap in r²SCAN is typically 20 to 30% too narrow, by our tests."], "caution": "Some of these results are doubtful; see the notes after them.", "structure": {"cell": {"a": 7.439, "b": 7.616, "c": 14.447}, "sites": [["Ca", "16m", 0, 0.227, 0.1437], ["Al", "8d", 0.25, 0, 0.25], ["Al", "8g", 0.3232, 0, 0], ["O", "8f", 0.25, 0.25, 0.25], ["O", "8h", 0, 0.3356, 0], ["O", "8i", 0, 0, 0.2619], ["O", "16n", 0.2185, 0, 0.1082]], "relaxed_in": "r²SCAN", "starting_structure": "a calculated one from the Alexandria database"}, "values": {"host_band_gap_eV": 5.16, "stable_charges": null, "transition_levels": [{"charges": "+1/-1", "above_valence_band_eV": null, "below_conduction_band_eV": null}]}, "ground_state": {"method": "r²SCAN", "program": "our DFT code", "energy_above_hull_meV_per_atom": 28, "magnetic_order": "none"}, "notes_on_the_results": {"notes": ["Charges from +1 to −1 were calculated, in a supercell of 90 atoms whose images lie 11.0 Å apart. There, at one mean-value k-point, away from Γ, VASP relaxed 13 defect structures with PBEsol, and then, with r²SCAN, the best at each charge that the defect held. A relaxation stops, often at its first step in the second functional, once it is predicted to gain under 4 meV more in the first or 8 meV in the second, and that gain is counted. One that runs out of steps may have up to 50 meV left. The size correction (after Kumagai and Oba) uses a static permittivity of 9.8 to 11.7 by axis. Of two sites it is on the one that is lowest at a charge of +1, by 0.68 eV in PBEsol. Its other charges were started only there, and on another site its levels may differ.", "VASP then ran HSE06 on two of the defect's structures and on the perfect cell, with the atoms held. Those are the states that were stable in r²SCAN or might become so, and the hybrid hasn't tested any other charge. The valence-band top is the perfect cell's highest level, moved by r²SCAN's step from its k-point to the true top, and the gap of 5.2 eV is HSE06's by our DFT code.", "As the Fermi level rises through the gap, the defect's charge seems to go from +1 to −1. (+1/−1) isn't settled: at a charge of 0, the search for a trapped electron found only one that has at most a quarter of its orbital on any one atom, and whose depth this method can't give. Whatever that state's energy, the charges +1 and −1 cross 3.89 eV above the valence-band top and 1.27 eV below the conduction-band bottom, so the donor level is at least that deep. The charge of −1 may not be stable at all, since the state at a charge of 0 may lie lower.", "Counting from the valence-band top, the study from r²SCAN's energies, in the same gap, has (+1/−1) unsettled at 3.80 eV.", "At a charge of +1, it has 4 O at 1.61 to 1.69 Å, where Al had 4 O at 1.75 to 1.82 Å. At a charge of −1, it has 3 O at 1.67 to 1.76 Å, where Al had 4 O at 1.75 to 1.82 Å (of which 1 O is now 3.22 Å away), and lies 0.4 Å off the site, and one O atom has moved 1.5 Å away from the defect's site.", "HSE06 often makes so wide a gap too narrow, by a few tenths of an eV or, in the widest, by over 2 eV, so levels may lie further from one edge or both than is given, and one just inside the true gap may be missed."], "on_the_method": {"known_error": "Twenty donors' levels were 0.13 eV from measured ones on average, but the eight deeper than 0.1 eV were 0.3 off and the worst 1.2."}}, "run_times": {"this_property": ["Our DFT code, r²SCAN single point (18 atoms, 45 k-points): 8 s on 4 vCPUs (AMD EPYC).", "Our DFT code, HSE06 single point (18 atoms, 32 k-points): 25 s on 16 vCPUs (AMD EPYC).", "Our DFT code, r²SCAN single point with band energies (18 atoms, 96 k-points, bands at 4 k-points): 15 s on 4 vCPUs (AMD EPYC).", "Our DFT code, r²SCAN DFPT Γ-point phonons, permittivity and Born charges with their ground state (18 atoms, 45 k-points, further k-points of its own for the field's response): 24 s on 16 vCPUs (AMD EPYC).", "pydefect, finite-size charge corrections, 20 runs: 2 to 3 s each on 4 vCPUs (AMD EPYC), summing to 46 s.", "Its runs, timed or not, include those on the perfect crystal, and the semilocal search for the defect's structures."]}}